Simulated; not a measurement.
{"fragment": "AlClI2", "formula": "AlClI2", "face": "NiAl(100)", "about": "Part of a network of reactions for the thermal atomic layer deposition of NiAl on itself. The slab was cut from the crystal at rev-vdW-DF2's lattice (a = 2.881 Å), and is 8.6 Å thick, with its lowest 57% of atoms held and Al outermost. In rev-vdW-DF2 its surface energy is 26% above that of the lowest face that was tried, (110), at chemical potentials midway between those of the film's equilibria with its two neighbouring solids. In rev-vdW-DF2's tests of this slab with Cl, CO and an adatom, a finer k-mesh than the energies' moved an energy of adsorption by up to 0.02 eV (1.4%), a wider cell (where the site was the same) by 0.007 eV (0.4%), and more held layers by 0.03 eV (1.9%), where the percentages are of those energies' mean size.", "method": "Plane-wave PAW DFT. rev-vdW-DF2 made the structures and vibrations, from starts that learned potentials proposed, and r²SCAN+rVV10, optB88-vdW and RPBE are single points on those structures. optB88-vdW is close kin to rev-vdW-DF2, so their agreement shows little, and RPBE has no dispersion, so it binds large fragments too weakly. A star marks what is adsorbed. Each fragment is alone in its cell on a clean face, where a film that grows is crowded and rough. Energies are electronic, with no zero-point energy unless they say so. The slab is Al48Ni36, with its lowest 48 atoms held, in a cell of 1.00 nm² by 27.5 Å, with a dipole correction. Its k-mesh is 2×2 shifted for structures and 3×3 shifted for energies, which are extrapolated from a Gaussian smearing of 0.2 eV. Each energy had a search for lower electronic states. rev-vdW-DF2's also tested for a magnet, and the other methods have spin only where it found one. Free molecules and solids were relaxed in rev-vdW-DF2 too, in cells and meshes of their own, and each method has one cutoff for them and the slab. Atoms count as bonded within 1.22 times the sum of their covalent radii plus 0.1 Å, and hollows of different stacking aren't told apart. Wavenumbers are with the slab held still, so by the reduced mass the stretch of a bond to one of its atoms is too low, by up to about half where that atom is much the lighter.", "search": "The learned potential PET-MAD relaxed 112 starts, which were made by docking it at random sites. It then tried 64 changes to the lowest. Another learned potential relaxed 144 more starts. DFT relaxed 5 of the proposed structures.", "known_errors": ["Against 9 binding energies of H, O and small molecules on Ru, Rh and Ir, derived from measurements, the mean absolute error was 0.33 eV (29% of the mean size) in rev-vdW-DF2, 0.49 (43%) in r²SCAN+rVV10, 0.33 (29%) in optB88-vdW and 0.29 (25%) in RPBE. In rev-vdW-DF2, all of them were too strong. RPBE's error is mostly that of NH₃ and two alkanes, which it binds too weakly or not at all. In rev-vdW-DF2, 7 differences between them of over 0.2 eV (0.61 on average) were 25% off, and 100% had the right sign. So rev-vdW-DF2 missed our pass mark (0.2 eV and 25%, with differences under 50% off and 85% right in sign). Trends between faces are barely tested. No measured case had a halogen, a precursor or a large ligand, or was on Mo or a compound.", "In all 26 whole reactions that were checked against tabulated enthalpies (of metal halides, carbonyls and RuO₄), all four methods put the way from the gaseous precursor to the film too far uphill, by a mean 1.6 to 1.9 eV a molecule (47% to 57% of the mean size). Their spread doesn't show this error, and how it's shared among the steps is unknown.", "A random 75 early fragments were searched again, about three times as hard and from another seed. In rev-vdW-DF2 that found a state over 0.1 eV lower (3% of a mean formation energy) in 6 of them, by at most 0.8 eV. The larger ones among them had had about 50 to 65 starts on PET-MAD, where later ones have 112."], "first_starts_that_became_something_else_on_PET-MAD": {"AlClI* + I*": 27, "AlCl* + 2 I*": 13}, "adsorption_energy_eV": {"reaction": "AlClI2(g) → AlClI2*", "rev-vdW-DF2": -3.05, "r²SCAN+rVV10": -3.2, "optB88-vdW": -3.11, "RPBE": -2.05, "range": "1.15 eV, 40% of their mean size (0.15 eV without RPBE)", "signs": "agree"}, "formation_energy_eV": {"reaction": "Al(solid) + HCl(g) + 2 HI(g) → AlClI2* + 1.5 H2(g)", "rev-vdW-DF2": -5.85, "r²SCAN+rVV10": -6.12, "optB88-vdW": -6.16, "RPBE": -4.79, "range": "1.37 eV, 24% of their mean size (0.31 eV without RPBE)", "signs": "agree"}, "desorption": {"about": "Whole, by detailed balance with an ideal gas, assuming that every collision sticks with no barrier, on 15 sites a nm². It may react sooner. The adsorbate's atoms vibrate harmonically on a rigid slab, with imaginary modes and those under 50 cm⁻¹ raised to that, which understates the entropy of what is loosely bound.", "°C": [200, 300, 400], "rev-vdW-DF2_zero_point_change_on_adsorbing_eV": 0.01, "free_energy_of_adsorption_at_10_Pa_eV": {"rev-vdW-DF2": [-1.71, -1.44, -1.18], "r²SCAN+rVV10": [-1.86, -1.59, -1.33], "optB88-vdW": [-1.76, -1.5, -1.24], "RPBE": [-0.71, -0.44, -0.18]}, "log10_rate_constant_per_s": {"rev-vdW-DF2": [-14.5, -9.1, -5.2], "r²SCAN+rVV10": [-16.1, -10.4, -6.4], "optB88-vdW": [-15.1, -9.6, -5.7], "RPBE": [-3.9, -0.2, 2.3], "range": [12.2, 10.2, 8.7], "range_without_RPBE": [1.6, 1.3, 1.2]}}, "in_rev-vdW-DF2": {"bonded": "Al to 1 Al; I to 1 Al (×2)", "bonds_to_the_slab_Å": {"Al1–Al(s)": [2.54], "I3–Al(s)": [2.73], "I4–Al(s)": [2.73]}, "own_bonds_Å": {"Al1–Cl2": 2.13, "Al1–I3": 2.77, "Al1–I4": 2.77}, "bader_charge_e": -1.26, "bader_charges_e": {"Al1": 1.03, "Cl2": -0.82, "I3": -0.74, "I4": -0.74}, "work_function_eV": {"clean": 4.22, "with_it": 4.75}, "largest_move_of_a_slab_atom_Å": 0.09, "wavenumbers_cm-1": "25 31 36 50 72 78 90 97 137 203 244 507", "poses_and_their_eV_above_it_on_the_structures_mesh": [["Al to 1 Al; I to 1 Al (×2)", 0.0], ["Al to 1 Al; Cl to 1 Al; I to 1 Al", 0.09], ["Al to 2 Al; I to 2 Al (×2)", 0.1], ["Al to 1 Al; Cl to 1 Al; I to 1 Al (×2)", 0.12]], "structure_Å": "Al1 0.00 0.00 2.56; Cl2 -0.23 1.14 4.33; I3 -1.72 -2.16 2.76; I4 2.43 -1.32 2.76; Al(s) -0.08 0.38 0.05; Al(s) -1.64 -2.09 0.03; Al(s) 2.34 -1.30 0.04"}, "doubts": ["Some of these results are doubtful; see the notes after them."], "notes_on_the_results": {"doubts": ["In DFT 1 of its 5 starts didn't stay whole, and the lowest of those became AlI2* + Cl*, so this minimum may be a high and short-lived one, whose energy is no guide to how strongly the face binds it."]}, "run_times": ["a search for a fragment's poses with the learned potential PET-MAD (88 atoms): 599 s on 16 vCPUs (Intel Xeon).", "relaxations with a learned potential, and not DFT (88 atoms): 11 s on one shared H100.", "rev-vdW-DF2 relaxation of a slab, 6 runs (84 to 88 atoms): 53 to 113 s each on 16 vCPUs (AMD EPYC, Intel Xeon).", "rev-vdW-DF2 single point on a slab, with a search for lower electronic states, 4 runs (84 to 88 atoms): 37 to 349 s each on 16 vCPUs (AMD EPYC, Intel Xeon).", "r²SCAN+rVV10 single point on a slab, with a search for lower electronic states, 2 runs (84 to 88 atoms): 130 to 283 s each on 16 vCPUs (AMD EPYC, Intel Xeon).", "optB88-vdW single point on a slab, with a search for lower electronic states, 2 runs (84 to 88 atoms): 73 to 85 s each on 16 vCPUs (Intel Xeon).", "RPBE single point on a slab, with a search for lower electronic states, 2 runs (84 to 88 atoms): 44 to 150 s each on 16 vCPUs (Intel Xeon).", "rev-vdW-DF2 force constants of an adsorbate by finite differences in the DFT code (88 atoms): 602 s on 16 vCPUs (Intel Xeon)."]}